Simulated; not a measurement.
{"formula": "Zr2VPtN", "space_group": "P4/mmm", "property": "magnetic moments under pressure", "method": {"name": "r²SCAN, from cells of slightly less and more volume with the shape and atoms relaxed, at 0 K", "program": "dft", "known_error": "In our tests of r²SCAN on three strongly magnetic metals, the net moment's fall with pressure was within 12% of the measured one in two of them, but three times too small in YFe₂, and in 29 crystals whose d ln m/d ln V was 1 or more, another meta-GGA found no magnetic order in half, and typically differed by a factor of two in the rest."}, "notes": ["The values leave out spin–orbit coupling.", "The remaining notes are on the crystal's structure and ground state.", "r²SCAN can give a metal moments that are too large, or that the real one lacks, and can choose the wrong order."], "caution": "The crystal's structure or ground state is in some doubt; see the notes after the results.", "structure": {"cell": {"a": 4.445, "c": 3.95}, "sites": [["Zr", "2e", 0, 0.5, 0.5], ["V", "1a", 0, 0, 0], ["Pt", "1c", 0.5, 0.5, 0], ["N", "1b", 0, 0, 0.5]], "relaxed_in": "r²SCAN", "starting_structure": "a calculated one from the Alexandria database"}, "values": {"log_moment_slope_with_log_volume": 1.03, "hydrostatic_bulk_modulus_GPa": 192}, "ground_state": {"method": "r²SCAN", "program": "dft", "energy_above_hull_meV_per_atom": 40, "magnetic_order": "antiferromagnetic"}, "notes_on_the_results": {"notes": ["With 2% less and more volume (steps of 0.02 in ln V), and the shape and atoms relaxed, in the same magnetic order, the pressure changes by +4.00 and −3.67 GPa, which is a bulk modulus of 192 GPa. Each 1% of volume changes a by 0.33% and c by 0.33%.", "The integral of the spin density's size, which is 0.53 μB per atom, changes by −2.10% when squeezed and by +2.03% when stretched, so d ln m/d ln V is 1.03.", "The remaining notes are on the crystal's structure and ground state.", "The ground state's bands, in r²SCAN, touch or overlap only slightly, and that functional can close a real gap."]}, "run_times": {"this_property": ["r²SCAN relaxation in a fixed cell, 5 runs (10 atoms, 576 k-points, spin-polarised, 1 step): 17 to 33 s each on 16 vCPUs (Intel Xeon), summing to 1.8 min."]}}